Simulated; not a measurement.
{"formula": "Mg5In4", "space_group": "P6_3/mcm", "property": "orbital make-up of the electronic states", "method": {"name": "r²SCAN, with Löwdin's projections of the states", "program": "our DFT code", "known_error": "In our tests on 61 crystals, our DFT code and VASP agreed within 0.05 eV on a centre and 1 point on a share nine times in ten, but another choice of orbitals often changes a share by 10 to 60% of itself, and typically moves a centre by 0.1 eV, or by 0.3 for an early metal's d and 0.7 for a metal's p."}, "notes": ["Our DFT code projects the states on free atoms' orbitals, made orthogonal by Löwdin's method, and our own script averages over energy, so counts and shares are approximate.", "A shell's centre is the mean energy of the middle 80% of its filled states, over all its element's atoms, and its marks are the means around their 10% and 90% points. Its count includes its share of the bonds, so a formally empty shell has one too.", "Energies are from the Fermi level, and states are counted down to −17 eV. A shell may have gaps between its marks, so its centre is a mean and needn't be a level. Weight in a distant band can pull a mark far out, and the centre too.", "Densities of states are of both spins, and are converged to about 5%, except beside narrow peaks and in dips. Those at the Fermi level are averaged over about 0.1 eV, so beside a steep edge they take in its tail.", "The rest of the states lies in shells that aren't named, such as most elements' outer s, or in no orbital, as between the atoms. Most metals' empty p shells aren't projected on, so their neighbours' counts and shares take in part of that weight.", "These states are calculated without spin–orbit coupling, which would split In 5p."], "caution": "The crystal's structure or ground state is in some doubt; see the notes after the results.", "structure": {"cell": {"a": 8.838, "c": 6.159}, "sites": [["Mg", "4d", "1/3", "2/3", 0], ["Mg", "6g", 0.3038, 0, 0.25], ["In", "2b", 0, 0, 0], ["In", "6g", 0.6333, 0, 0.25]], "relaxed_in": "r²SCAN", "starting_structure": "a calculated one from the Alexandria database"}, "values": {"filled_shells": {"In 5s": {"electrons_per_atom": 1.6, "centre_eV": -5.28, "lower_mark_eV": -8.0, "upper_mark_eV": -1.4}, "In 5p": {"electrons_per_atom": 2.9, "centre_eV": -2.74, "lower_mark_eV": -6.4, "upper_mark_eV": -0.5}}, "states_at_the_fermi_level_per_eV_per_atom": 0.37, "mean_states_per_eV_per_atom_in_ranges_from_the_fermi_level": {"−1.5 to 0 eV": 0.38, "−0.3 to 0 eV": 0.41, "0 to 0.3 eV": 0.4, "0 to 1.5 eV": 0.41}, "shares_at_the_fermi_level_percent": {"In 5p": 61, "In 5s": 12, "the rest": 27}, "states_at_the_fermi_level_per_eV_per_atom_of_its_element": {"In 5s": 0.097, "In 5p": 0.51}}, "ground_state": {"method": "r²SCAN", "program": "our DFT code", "energy_above_hull_meV_per_atom": 53, "magnetic_order": "none"}, "notes_on_the_results": {"notes": ["Within 1.5 eV of the Fermi level the density of states, per eV and atom and averaged over about 0.1 eV, is highest (0.45) at +1.35 eV. Within 1.5 eV of the Fermi level it is lowest (0.32) at −1.05 eV.", "The remaining notes are on the crystal's structure and ground state.", "Another structure of this formula, one from Alexandria in space group I4/mmm, lies 15 meV per atom below the crystal."]}, "run_times": {"this_property": ["Our DFT code, r²SCAN single point with density of states (18 atoms, 150 k-points, 891-point k-mesh for the density of states): 35 s on 16 vCPUs (Intel Xeon)."]}}